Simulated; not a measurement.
{"formula": "FeCr2O4", "space_group": "I4_1/amd", "property": "quasiparticle band gap", "method": {"name": "G₀W₀ from r²SCAN, without phonons or spin–orbit coupling, but for the values that name the coupling", "program": "VASP 6.6.1", "known_error": "In our tests on 16 magnetic insulators of 3d metals, G₀W₀ from r²SCAN missed the measured gap, mostly an optical one, by 0.35 eV on average and by 1.1 at worst, and was usually too narrow."}, "notes": ["The least direct gap is taken within one spin.", "VASP gives the quasiparticle levels, in the ground state's magnetic order, and our own scripts extrapolate them in k-points and basis and interpolate them between k-points.", "Coordinates of k are in the reciprocal axes of the conventional cell.", "The remaining notes are on the crystal's structure and ground state.", "r²SCAN+U can choose the wrong magnetic order, or give one to a crystal that really has none.", "With a U, an order of the d orbitals can distort a crystal far more than it really does."], "caution": "Some of these results are doubtful; see the notes after them.", "values": {"band_gap_eV": 1.61, "gap_type": null, "valence_top_at": "near k = (0, 0, 0.57)", "conduction_bottom_at": "Γ", "least_direct_gap_eV": 1.63, "least_direct_gap_at": "near k = (0.46, 0.46, 0)", "numerical_error_eV": 0.08, "band_gap_with_spin_orbit_eV": 1.62, "band_gap_in_r²SCAN_eV": 0.57, "distance_between_the_two_spins'_valence_tops_eV": 2.17, "distance_between_the_two_spins'_conduction_bottoms_eV": 0.0, "quasiparticle_weight_at_valence_top": 0.61, "quasiparticle_weight_at_conduction_bottom": 0.72}, "measured": ["Measured on FeCr2O4 (Fddd): band gap 2.5 eV (single crystal, 10 K, optical conductivity onset from reflectivity)."], "structure": {"origin_choice": 2, "cell": {"a": 5.895, "c": 8.522}, "sites": [["Fe", "4a", 0, 0.75, 0.125], ["Cr", "8d", 0, 0, 0.5], ["O", "16h", 0, 0.0228, 0.2658]], "relaxed_in": "r²SCAN+U (U = 2.5 eV on Fe and 1 eV on Cr)", "starting_structure": "a measured one from the Crystallography Open Database"}, "ground_state": {"method": "r²SCAN+U", "program": "our DFT code", "energy_above_hull_meV_per_atom": 0, "band_gap_eV": 1.97, "magnetic_order": "ferrimagnetic"}, "notes_on_the_results": {"notes": ["The d orbitals of Cr and Fe are filled as in the ground state, but neither r²SCAN nor G₀W₀ has a U.", "The valence top is in the majority spin, and the conduction bottom in the other.", "Other k-points, in another valley or along a flat band, lie so near an edge in energy that whether the gap is direct is too close to tell.", "The valence top of the majority spin lies 2.17 eV above the other spin's, and the two spins' conduction bottoms are level. So either spin may have the conduction bottom, whichever is named here.", "By their charge within the atoms' spheres, at the nearest k-points that were calculated, the states at the top are 82% Fe d, and those at the bottom 74% Cr d. In these runs r²SCAN's own gap is 0.57 eV, and these two states lie 0.76 eV apart in it. The electrons' permittivity ε∞, in the RPA on r²SCAN's orbitals, is 7.2 on the finest mesh, and 9.1 on the one before. The quasiparticles' weights Z are 0.61 at the top and 0.72 at the bottom.", "Convergence: meshes of 4 and 16 k-points, with the screening and the empty bands cut off at 100 eV, put the two edge states 1.73 eV apart. Extrapolating the mesh changes that by +0.02 eV, and extrapolating the basis by −0.14 eV. These steps are numerical, and only their sum is G₀W₀'s gap. The basis's effect was found on a coarse mesh, with cutoffs of up to 370 eV, and carried to these states by a fit on their orbitals. The gap's numerical error is about ±0.08 eV, mostly from the basis.", "With spin–orbit coupling and the spins along c, the gap is 1.62 eV. The shifts are those of like states in self-consistent r²SCAN+U, at the edges' k-points and others near them in energy. That run has a U of 4 eV, starts from the collinear filling of the d orbitals, and tries no other.", "The remaining notes are on the crystal's structure and ground state.", "The crystal's relaxation began in space group Fd-3m with 14 atoms in the primitive cell, and didn't keep that symmetry.", "Learned potentials relaxed some other structures of this formula and put them higher, and DFT didn't calculate them, so one may still be lower.", "The lowest calculated mixture of competing phases rests on the fitted energy of Fe, with which that metal's compounds are usually off by 0.1 eV for each of its atoms, and seldom by over 0.3. Alloys and other metal-rich compounds of Fe are left out in r²SCAN+U, and one of them might lower the mixture."]}, "run_times": {"this_property": ["Our DFT code, r²SCAN+U single point with band energies (14 atoms, 245 k-points, bands at 2 k-points, spin-polarised): 20 s on 4 vCPUs (AMD EPYC)."]}}